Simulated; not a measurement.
{"formula": "Zr3FeN", "space_group": "Cmcm", "property": "magnetocrystalline anisotropy and orbital moments", "method": {"name": "r²SCAN with spin–orbit coupling, in the projected form, by second variation, summed by tetrahedra", "program": "dft", "known_error": "On 20 ferromagnetic metals in our tests, given their measured structures and orders, it had the measured easy direction for 16 and the anisotropy constant within a factor of two for 10, but another order can reverse its sign. r²SCAN has no unique form for spins that can tilt. On 60 random magnets with small cells, in the DFT code but with smearing, older PAW data and coarser k-meshes, the spin–orbit part in its multicollinear form, which we trust less, differed from the projected form's by a median of 21%, and had the other sign for 6. In the projected form, second variation came within 10% of self-consistent runs for 56 of the 58 of those that had both."}, "notes": ["The anisotropy is for 0 K, and includes the dipolar energy. We haven't tested the orbital moments against measurements.", "An element's sites are numbered as they come in the structure.", "The remaining notes are on the crystal's structure and ground state.", "r²SCAN can give a metal moments that are too large, or that the real one lacks, and can choose the wrong order."], "structure": {"cell": {"a": 3.324, "b": 11.35, "c": 8.693}, "sites": [["Zr", "4c", 0, 0.0616, 0.25], ["Zr", "8f", 0, 0.3678, 0.0606], ["Fe", "4c", 0, 0.7427, 0.25], ["N", "4a", 0, 0, 0]], "relaxed_in": "r²SCAN", "starting_structure": "a calculated one, made by putting other elements into a structure from the Materials Project or the Crystallography Open Database and relaxing it with the learned potential PET-OMat"}, "values": {"anisotropy_constant_MJ_per_m3": 0.57, "anisotropy_energy_meV_per_magnetic_atom": 0.29, "easy_axis": "c", "hard_axis": "a", "direction_is_clear_of_the_k_point_error": true, "orbital_moments_μB": {"spins along c": {"Zr1": -0.009, "Zr2": -0.004, "Fe": 0.047}, "spins along b": {"Zr1": -0.006, "Zr2": -0.005, "Fe": 0.051}}}, "ground_state": {"method": "r²SCAN", "program": "dft", "energy_above_hull_meV_per_atom": 47, "magnetic_order": "antiferromagnetic"}, "notes_on_the_results": {"notes": ["In the calculated order, spins are parallel out to 3.32 Å, and opposed in all of the Fe–Fe pairs at 4.66 Å and in none at 5.91 Å. The real crystal's pattern can be another.", "Spin–orbit coupling is added to the collinear state by second variation. In r²SCAN the spin moments within atomic spheres are Zr1 ±0.13, Zr2 ±0.07, Fe ±2.10 μB.", "The easiest direction is c. Spins along b cost 0.293 meV per magnetic atom more, and along a, the hardest, 0.331. The barrier between the first two is K = 0.57 MJ/m³, to within about 0.05 from the k-points and how they are summed.", "In meV per magnetic atom, the energy along b less that along c is made of +0.284 from spin–orbit coupling in second variation with smearing, +0.011 from removing the smearing and −0.002 from the dipolar fields between the atoms (without a sample's shape). Half the change in each element's spin–orbit energy is Zr +0.132, Fe +0.154, N +0.000. That splits what two elements cause together equally between them, and would add up to the first part if second order were exact.", "Orbital moments are means over a site's atoms, projected on orthogonalised (Löwdin) atomic orbitals, in second variation, and positive where parallel to the atom's spin.", "The dipolar part is summed over the spin density of the run without spin–orbit coupling. It leaves out each atom's field on itself, taking an atom to be all the points that lie nearest to it. With touching spheres as the atoms, it would be −0.003 meV per magnetic atom, in place of −0.002.", "In its projected form, r²SCAN sees the spin density only along the direction that is being tested, so a tilt of the spins away from that direction has no exchange field.", "The finest k-mesh has 2,592 points. The directions' energies are summed on it by tetrahedra, which have no smearing but converge more slowly with the k-mesh. The density, the spin and orbital moments and the elements' shares have a Gaussian smearing of 0.1 eV. The PAW data and the cutoff, of 561 eV, are the defaults of the DFT code."]}, "run_times": {"this_property": ["r²SCAN single point (10 atoms, 324 k-points, spin-polarised): 61 s on 4 vCPUs (Intel Xeon).", "NumPy and SciPy, dipolar sum over the spin density: 6 s on 4 vCPUs (Intel Xeon).", "r²SCAN single point with force-theorem magnetic anisotropy, continued from the converged state (10 atoms, 324 k-points, 2,592-point k-mesh for the non-self-consistent bands, spin-polarised): 9.8 min on 4 vCPUs (Intel Xeon).", "Together these used 44 vCPU-minutes."]}}